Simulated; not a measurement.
{"property": "core-level binding energies and their shifts (XPS)", "surface": "amorphous InGaZnO₄ with 6.9 OH per nm²", "species": "SiH2(NEt2)2 (bis(diethylamino)silane), after a reaction on the surface. It has become C8H23N2Si (with H from the slab, bonded to the surface's Ga and O). Within the slab 1 Ga–O and 1 O–H bonds opened.", "structure_from": "r²SCAN+rVV10 in our DFT code relaxed it, after a search with a learned potential. That search was for the whole adsorbate and met this product on the way, so other products may lie lower, and the barrier to it wasn't calculated. In that functional it lies at -2.18 eV from the clean slab and the free adsorbate.", "series": ["Core levels of the products of the adsorption of the disubstituted silanes, SiH2X2, on amorphous InGaZnO₄ with 6.9 OH per nm², changing the group X", "Core levels of the products of the adsorption of SiH2(NEt2)2 on hydroxylated amorphous oxides, changing the oxide"], "slab": "The slab was cut from a glass that the learned potential PET-MAD-S 1.6 quenched from the melt, and that r²SCAN+rVV10 relaxed to zero stress. Its lower part is held, and carries three split water molecules. That potential placed the water, and annealed the slab, and r²SCAN+rVV10 then chose among several forms. The cell holds 2 copies of that patch, and the counts and areas in its description are for one. Here its cell has 110 O, 24 Zn, 24 In, 24 Ga, 50 H, Si, 8 C and 2 N in all, on 2.33 nm², which makes 0.43 of the added species per nm². This is one patch of 1.2 nm² of one glass, whose sites differ from each other and from other patches'. The clean face is metastable, as a rearranged form of a slab of 105 atoms lies about 0.4 eV lower in r²SCAN+rVV10.", "definition": "A binding energy is the energy that takes one electron out of that atom's core shell, with the other electrons relaxed and the nuclei held, as in the main line of an X-ray photoelectron spectrum (XPS). It counts from the clean face's vacuum level, with the substrate's own lines held where they are on the clean face, as spectra are aligned in practice. A measured spectrum counts from the sample's Fermi level, and so lies several eV lower, so it's the distances between the lines here, the substrate's included, that compare with one. A shift is this line less the other, so that a positive one is a higher binding energy. Its initial-state part is the change in the depth of the shell's Kohn–Sham level without a hole, and its final-state part is the rest, which is negative where the hole is better screened. Satellites, multiplets and vibrations are left out.", "method": "Plane-wave PAW DFT in VASP 6.6.1, in r²SCAN, HSE06 and PBEsol, all on that one structure, with a cutoff of 450 eV, real-space projectors, Gaussian smearing of 0.05 eV, the Γ point, and the Coulomb kernel cut off across the vacuum. The PAW files are O, Zn, In_d, Ga_d, H, Si_GW, C and N_GW. Each energy is the difference of two self-consistent total energies, with and without the hole (ΔSCF). The hole is spherical and has no spin, and the rest of the core is frozen. The runs have no spin. The electron leaves the slab. Our own classical correction turns the thin slab, with a hole in every cell, into a thick solid with one hole. It treats the hole as a charge in a layered dielectric (after Komsa and Pasquarello, Phys. Rev. Lett. 110, 095505, 2013), whose permittivity is the slab's own answer to a field in r²SCAN. With a hole the bands' fillings are held, with few or no empty bands, so VASP's warnings of too few bands and of their order are expected. The energy is minimised until a step gains under 3 meV, or for at most 16 steps (twice, if those still gain over 30), in PBEsol from the ground state's orbitals, and then in each other functional from the last one's. That aims at the state which grows out of the ground state, though where the hole pulls an empty level down, electrons can drift into it. Charges are Bader's, from critic2, and count the hole's own. They're only a rough guide to a shift, since a hole makes its atom's basin swell, and the border between two atoms of one element moves easily. So a species' gain of Bader electrons overstates what the hole draws from the slab, most of all where its atom is bonded to the surface. A bond here is a distance within about 0.4 Å of the sum of two covalent radii. For H that is 0.3 Å, so a line's fragment may be named without an H that bridges to the surface.", "scale": "The calculation gives only differences, so each functional is made to match one measured line of each element, which no shift depends on: Si 2p3/2 at 107.1 eV in SiH4 gas (our estimate from the 107.3 eV that Ozaki et al., 2016 give for Si 2p, which we take for the doublet's centre); N 1s at 405.52 eV in NH3 gas (as given by Jana and Herbert, 2023); C 1s at 290.84 eV in CH4 gas (as given by Wang and Chong, 2025); O 1s at 539.9 eV in H2O gas (as given by Ozaki et al., 2016); Ga 2p3/2 at 1116.4 eV from the Fermi level in gallium (as given by the X-Ray Data Booklet), with HSE06 made to match r²SCAN on GaMe3 gas instead; In 3d5/2 at 443.9 eV from the Fermi level in indium (as given by the X-Ray Data Booklet), with HSE06 made to match r²SCAN on InMe3 gas instead; Zn 2p3/2 at 1021.8 eV from the Fermi level in zinc (as given by the X-Ray Data Booklet), with HSE06 made to match r²SCAN on ZnMe2 gas instead. ", "known_errors": "Our lab check was on OH, water and small molecules on oxides, half of them on TiO₂. r²SCAN missed 14 measured shifts between two lines of one element in one sample by 0.30 eV on average, or 11% of their mean size (HSE06 by 0.31 eV and PBEsol by 0.29 eV), and by 1.1 at most, and had the right sign in 14 of the 14 of 0.2 eV or more. It missed 4 distances between lines of unlike elements by 0.34 eV on average, or 0.16% (HSE06 by 0.26 eV and PBEsol by 0.53 eV), and by 0.5 at most. That met our own marks. It had no case like this one, with such a species on this sort of substrate, so these values' errors may be larger. The scale of Ga, In and Zn is set in a metallic crystal, and carries over to other materials less well. On such scales r²SCAN's binding energies of gases were off from measurements by -0.1 to +0.1 eV for Sn, -1.2 to -0.3 eV for Ti, -1.1 to -0.3 eV for Cr, +0.3 to +0.4 eV for Fe and +0.2 to +0.9 eV for Co (at most 0.3%), and no other element was tested. A distance between such a line and another element's has that error too, and shifts between like compounds should be surer. On the molecules by which we chose the PAW files, r²SCAN's shifts differed on average from those of all-electron PySCF, whose whole core relaxes, by 0.18 eV for Si (7%; 6 molecules; 0.11 eV in the final-state part alone), 0.04 eV for N (1%; 8 molecules; 0.02 eV in the final-state part alone), 0.05 eV for C (1%; 10 molecules; 0.03 eV in the final-state part alone), 0.03 eV for O (2%; 8 molecules; 0.05 eV in the final-state part alone), 0.04 eV for Ga (2%; 4 molecules; 0.29 eV in the final-state part alone), 0.04 eV for In (2%; 3 molecules; 0.08 eV in the final-state part alone) and 0.14 eV for Zn (6%; 3 molecules; 0.29 eV in the final-state part alone). In tests on a few insulators and semiconductors, a line moved by 0.03 eV on average and 0.16 at most with the holes twice as far apart, at the same coverage (21 holes, in PBEsol); by 0.03 eV on average and 0.10 at most with a thicker slab (9 holes, in PBEsol); by 0.01 eV on average and 0.08 at most with a finer k-mesh (15 holes, in PBEsol); by 0.03 eV on average and 0.13 at most with a cutoff of 600 eV and exact projectors (9 holes, in r²SCAN). Between our thin slabs of one compound, the distance of the substrate's own lines from each other varies by up to about 0.4 eV (0.7 in SrTiO₃). No shift of a surface species from a free molecule was checked against measurements, and such a one also has the error of the face's vacuum level. The lines are for this coverage, and include the field of the species in the other cells. In three PBEsol tests outside metals, a quarter of the coverage moved a line by 0.14 to 0.37 eV, or 14 to 27% of the species' change to the vacuum level. A line also depends on its structure: bonds 0.02 Å shorter moved one molecule's Hf 4f by 0.22 eV.", "substrate": {"about": "Its own lines are of a hole on one atom near the clean slab's middle, which is only 5 Å under its outermost atoms, moved by their initial-state shifts to the mean of that element's atoms there.", "binding_energy_eV": {"In 3d5/2": {"r²SCAN": 448.97, "HSE06": 449.05, "PBEsol": 448.82}, "Ga 2p3/2": {"r²SCAN": 1121.72, "HSE06": 1121.84, "PBEsol": 1121.49}, "Zn 2p3/2": {"r²SCAN": 1025.85, "HSE06": 1025.97, "PBEsol": 1025.75}, "O 1s": {"r²SCAN": 534.55, "HSE06": 534.54, "PBEsol": 534.64}}, "standard_deviation_of_those_atoms'_levels_in_r²SCAN_eV": {"In": 0.35, "Ga": 0.36, "Zn": 0.21, "O": 0.43}, "electronic_permittivity_in_the_slab's_middle_in_r²SCAN": 4.0, "change_of_the_vacuum_level_from_the_clean_face's_in_r²SCAN_eV": -0.42}, "lines": [{"line": "Si 2p3/2", "atom": "Si1", "which_is": "Si in C8H23N2Si, bonded to 2 H and 2 N, and to O of the surface", "atoms_like_it_with_itself": 1, "bond_lengths_ang": {"H": [1.48, 1.48], "N": [2.01, 2.02], "surface O": [1.66]}, "height_over_the_clean_face's_outermost_heavy_atom_ang": 1.2, "binding_energy_eV": {"r²SCAN": 106.11, "HSE06": 106.2, "PBEsol": 105.98}, "shifts": [{"from": "free SiH2(NEt2)2's Si bonded to 2 H and 2 N", "eV": {"r²SCAN": -0.01, "HSE06": 0.04, "PBEsol": -0.09}, "initial-state_part_in_r²SCAN_eV": 1.01, "final-state_part_in_r²SCAN_eV": -1.02}], "in_r²SCAN": {"bader_charge_without_and_with_the_hole_e": [2.88, 2.4], "species'_gain_of_bader_electrons_with_the_hole": 0.3, "correction_for_the_hole's_images_already_included_eV": 1.8}}, {"line": "N 1s", "atom": "N2", "which_is": "N in C8H23N2Si, bonded to 2 C and Si, and to Ga of the surface", "atoms_like_it_with_itself": 1, "bond_lengths_ang": {"C": [1.49, 1.5], "Si": [2.01], "surface Ga": [1.98]}, "height_over_the_clean_face's_outermost_heavy_atom_ang": 0.8, "binding_energy_eV": {"r²SCAN": 403.69, "HSE06": 403.8, "PBEsol": 403.81}, "shifts": [{"from": "free SiH2(NEt2)2's N bonded to 2 C and Si", "eV": {"r²SCAN": 0.15, "HSE06": 0.22, "PBEsol": 0.1}, "initial-state_part_in_r²SCAN_eV": 1.41, "final-state_part_in_r²SCAN_eV": -1.26}], "in_r²SCAN": {"bader_charge_without_and_with_the_hole_e": [-1.35, -1.25], "species'_gain_of_bader_electrons_with_the_hole": 0.25, "correction_for_the_hole's_images_already_included_eV": 1.78}}, {"line": "C 1s", "atom": "C3", "which_is": "C in C8H23N2Si, bonded to 2 H, N and C", "atoms_like_it_with_itself": 4, "bond_lengths_ang": {"H": [1.09, 1.1], "N": [1.48], "C": [1.52]}, "height_over_the_clean_face's_outermost_heavy_atom_ang": 1.1, "binding_energy_eV": {"r²SCAN": 290.76, "HSE06": 290.83, "PBEsol": 290.73}, "shifts": [{"from": "free SiH2(NEt2)2's C bonded to 2 H, N and C", "eV": {"r²SCAN": -0.4, "HSE06": -0.37, "PBEsol": -0.46}, "initial-state_part_in_r²SCAN_eV": 0.53, "final-state_part_in_r²SCAN_eV": -0.93}], "in_r²SCAN": {"bader_charge_without_and_with_the_hole_e": [0.3, -0.77], "species'_gain_of_bader_electrons_with_the_hole": 0.1, "range_of_the_like_atoms'_initial-state_shifts_from_this_one_eV": [-0.01, 0.15], "correction_for_the_hole's_images_already_included_eV": 1.81}}, {"line": "N 1s", "atom": "N4", "which_is": "N in C8H23N2Si, bonded to H, 2 C and Si", "atoms_like_it_with_itself": 1, "bond_lengths_ang": {"H": [1.05], "C": [1.48, 1.48], "Si": [2.02]}, "hydrogen_bonds": ["donated to O, 1.69 Å from the H"], "height_over_the_clean_face's_outermost_heavy_atom_ang": 1.5, "binding_energy_eV": {"r²SCAN": 404.39, "HSE06": 404.5, "PBEsol": 404.46}, "shifts": [{"from": "free SiH2(NEt2)2's N bonded to 2 C and Si", "eV": {"r²SCAN": 0.85, "HSE06": 0.93, "PBEsol": 0.76}, "initial-state_part_in_r²SCAN_eV": 1.65, "final-state_part_in_r²SCAN_eV": -0.8}], "in_r²SCAN": {"bader_charge_without_and_with_the_hole_e": [-1.31, -1.28], "species'_gain_of_bader_electrons_with_the_hole": 0.15, "correction_for_the_hole's_images_already_included_eV": 1.84}}, {"line": "C 1s", "atom": "C5", "which_is": "C in C8H23N2Si, bonded to 3 H and C", "atoms_like_it_with_itself": 4, "bond_lengths_ang": {"H": [1.09, 1.09, 1.09], "C": [1.52]}, "height_over_the_clean_face's_outermost_heavy_atom_ang": 1.5, "binding_energy_eV": {"r²SCAN": 289.85, "HSE06": 289.89, "PBEsol": 289.81}, "shifts": [{"from": "free SiH2(NEt2)2's C bonded to 3 H and C", "eV": {"r²SCAN": -0.35, "HSE06": -0.32, "PBEsol": -0.42}, "initial-state_part_in_r²SCAN_eV": 0.49, "final-state_part_in_r²SCAN_eV": -0.84}], "in_r²SCAN": {"bader_charge_without_and_with_the_hole_e": [-0.08, -1.13], "species'_gain_of_bader_electrons_with_the_hole": 0.09, "range_of_the_like_atoms'_initial-state_shifts_from_this_one_eV": [0.0, 0.2], "correction_for_the_hole's_images_already_included_eV": 1.83}}, {"line": "O 1s", "atom": "O6", "which_is": "surface O bonded to Zn and Ga, and to Si of the species", "atoms_like_it_with_itself": 1, "bond_lengths_ang": {"Zn": [1.92], "Ga": [2.08], "species Si": [1.66]}, "height_over_the_clean_face's_outermost_heavy_atom_ang": -0.4, "binding_energy_eV": {"r²SCAN": 535.81, "HSE06": 535.79, "PBEsol": 535.89}, "shifts": [{"from": "the substrate's own line", "eV": {"r²SCAN": 1.27, "HSE06": 1.25, "PBEsol": 1.25}, "initial-state_part_in_r²SCAN_eV": 0.45, "final-state_part_in_r²SCAN_eV": 0.82}], "in_r²SCAN": {"bader_charge_without_and_with_the_hole_e": [-1.48, -0.88], "correction_for_the_hole's_images_already_included_eV": 1.69}}, {"line": "Ga 2p3/2", "atom": "Ga7", "which_is": "surface Ga bonded to 3 O, and to N of the species", "atoms_like_it_with_itself": 1, "bond_lengths_ang": {"O": [1.83, 1.85, 1.87], "species N": [1.98]}, "height_over_the_clean_face's_outermost_heavy_atom_ang": -1.1, "binding_energy_eV": {"r²SCAN": 1122.18, "HSE06": 1122.29, "PBEsol": 1121.95}, "shifts": [{"from": "the substrate's own line", "eV": {"r²SCAN": 0.46, "HSE06": 0.45, "PBEsol": 0.46}, "initial-state_part_in_r²SCAN_eV": 0.25, "final-state_part_in_r²SCAN_eV": 0.21}], "in_r²SCAN": {"bader_charge_without_and_with_the_hole_e": [1.85, 2.22], "correction_for_the_hole's_images_already_included_eV": 1.64}}, {"line": "O 1s", "atom": "O8", "which_is": "surface O bonded to Ga and In", "atoms_like_it_with_itself": 1, "bond_lengths_ang": {"Ga": [1.85], "In": [2.02]}, "hydrogen_bonds": ["accepted from N, 1.69 Å from the H"], "height_over_the_clean_face's_outermost_heavy_atom_ang": -0.4, "binding_energy_eV": {"r²SCAN": 534.12, "HSE06": 534.09, "PBEsol": 534.29}, "shifts": [{"from": "the substrate's own line", "eV": {"r²SCAN": -0.43, "HSE06": -0.44, "PBEsol": -0.35}, "initial-state_part_in_r²SCAN_eV": -0.65, "final-state_part_in_r²SCAN_eV": 0.22}], "in_r²SCAN": {"bader_charge_without_and_with_the_hole_e": [-1.25, -0.77], "correction_for_the_hole's_images_already_included_eV": 1.63}}], "agreement_of_the_functionals": {"shifts_whose_sign_they_agree_on": 6, "shifts_whose_sign_they_disagree_on": 0, "other_shifts_within_0.1_eV_of_zero_in_one_or_more": 2, "their_mean_span": "0.09 eV, or 19% of the shifts' mean size"}, "clean_face's_top_atoms'_binding_energies_in_r²SCAN_eV": ["O bonded to H, Ga and In, 2.7 Å deep: 535.99", "O bonded to H, Ga and In, 0.3 Å deep: 537.20", "Ga bonded to 4 O, 2.0 Å deep: 1121.90", "Ga bonded to 4 O, 2.5 Å deep: 1122.23", "O bonded to H and Ga, 0.0 Å deep: 536.09", "O bonded to H and Ga, 0.4 Å deep: 536.46", "O bonded to H and 2 Zn, 1.8 Å deep: 536.45", "O bonded to H, In and Zn, 0.5 Å deep: 535.83", "Ga bonded to 5 O, 1.8 Å deep: 1122.26"], "structure": {"about": "In Å, with z along the outward normal. The atoms with lines are numbered, and the rest of the species and the slab's nearest atoms follow.", "cell_ang": [[15.487, 0.0, 0.0], [-0.102, 15.035, 0.0], [0.0, 0.0, 26.0]], "atoms": ["Si1 0.00 0.00 0.00", "N2 -1.49 1.30 -0.33", "C3 2.65 -1.49 -0.11", "N4 1.25 -1.54 0.38", "C5 3.41 -0.26 0.36", "O6 0.54 0.06 -1.56", "Ga7 -1.71 1.49 -2.29", "O8 -0.28 -2.60 -1.56", "H 0.73 -2.20 -0.26", "H 0.71 0.90 0.94", "H -1.01 -0.92 0.58", "C 1.15 -2.04 1.76", "C 1.17 -3.56 1.83", "H 3.00 0.65 -0.06", "H 3.41 -0.17 1.45", "H 4.45 -0.32 0.04", "H 2.61 -1.50 -1.20", "H 3.17 -2.40 0.20", "H 1.97 -1.61 2.35", "H 0.22 -1.67 2.19", "H 2.09 -3.97 1.41", "H 0.32 -3.98 1.27", "H 1.09 -3.90 2.86", "C -1.18 2.90 1.64", "C -1.15 2.69 0.14", "C -2.77 0.88 0.30", "C -3.49 -0.25 -0.43", "H -0.55 2.19 2.18", "H -2.20 2.83 2.04", "H -0.82 3.91 1.85", "H -1.81 3.41 -0.35", "H -0.14 2.91 -0.24", "H -2.56 0.57 1.33", "H -3.43 1.75 0.35", "H -3.95 0.12 -1.35", "H -2.82 -1.08 -0.65", "H -4.30 -0.62 0.20", "O -3.33 2.31 -2.53", "O -0.28 2.49 -2.92", "Ga -0.09 -1.38 -2.93", "O -1.65 -0.20 -3.11", "Zn 1.39 1.54 -2.43", "In -1.02 -4.19 -2.54", "H 1.99 3.33 -0.63", "H 2.40 -0.97 -3.40", "H 4.75 -1.04 -2.17", "H -3.36 2.71 -3.40", "O 4.27 -0.77 -2.96", "O -4.87 0.00 -3.71", "O -0.95 5.37 -1.78", "O 2.45 2.85 -1.33", "H 4.62 2.40 -1.15", "Ga -3.25 -0.90 -3.70", "O 1.55 -1.07 -3.86", "O -0.39 -2.71 -4.31", "H 1.53 -4.71 -1.88", "O 5.33 2.01 -1.67", "O 0.95 -5.28 -2.40", "O -3.20 -2.71 -3.27", "Ga -0.29 4.34 -3.12", "O -2.52 1.65 -5.48"]}, "run_times": ["the ground state of a slab in VASP, in PBEsol and then r²SCAN and then HSE06, with its answer to a field (243 atoms): 9,703 s on 16 vCPUs (Intel Xeon).", "a core hole of a slab in VASP, in PBEsol and then r²SCAN and then HSE06, 8 runs (243 atoms): 7,170 to 17,299 s each on 16 vCPUs (AMD EPYC, Intel Xeon)."]}